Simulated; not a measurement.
{"series": "In on C in 3C-SiC", "what_changes": "the dopant's concentration, and with it the shape of its ordered array", "about": "These values are gathered from the members' own records, and the series may have further members that aren't given here. A pair of members is compared in the methods that have both. The methods disagree on it if two put it in opposite orders, each by more than any stated margin, and it's otherwise too close to tell if one is within that margin. Signs are counted likewise. A percentage is null where the mean size is within the margin. Agreement between methods doesn't show that they're right.", "quantities": [{"quantity": "free electrons for each dopant, with holes negative", "methods_and_checks": ["Plane-wave PAW calculations in VASP 6.6.1 (our patched build) of ordered supercells with the undoped lattice, on r²SCAN's structures (with rVV10 in a layered host), with no spin–orbit coupling. Our own script unfolds their bands onto the host's."], "members": [{"member": "0.926% of the C sites (4.5×10²⁰ cm⁻³)", "note": "In r²SCAN, TASK and LAK it has a moment.", "r²SCAN": 0.0, "TASK": 0.0, "LAK": 0.0}, {"member": "1.56% of the C sites (7.6×10²⁰ cm⁻³)", "note": "In r²SCAN, TASK and LAK it has a moment.", "r²SCAN": 0.0, "TASK": 0.0, "LAK": 0.0}, {"member": "3.12% of the C sites (1.5×10²¹ cm⁻³)", "note": "In HSE06, r²SCAN, TASK and LAK it has a moment. In TASK and LAK a band edge isn't well defined.", "HSE06": 0.0, "r²SCAN": 0.0, "TASK": 0.0, "LAK": 0.0}, {"member": "3.7% of the C sites (1.8×10²¹ cm⁻³)", "note": "In HSE06, r²SCAN, TASK and LAK it has a moment. In HSE06 its own states pin the Fermi level, so its carriers are a rough estimate, which is very sensitive to its bonds and the k-mesh.", "HSE06": 0.05, "r²SCAN": 0.0, "TASK": 0.0, "LAK": 0.0}, {"member": "6.25% of the C sites (3.0×10²¹ cm⁻³)", "note": "In LAK it has a moment. In HSE06, r²SCAN, TASK and LAK a band edge isn't well defined.", "HSE06": 0.0, "r²SCAN": 0.0, "TASK": 0.0, "LAK": 0.0}], "agreement": {"margin": 0.15, "all methods": {"on_each_member's_sign": {"agree": 0, "disagree": 0, "too_close_to_tell": 5}, "on_each_pair's_order": {"agree": 0, "disagree": 0, "too_close_to_tell": 10}}, "TASK against r²SCAN": {"on_each_member's_sign": {"agree": 0, "disagree": 0, "too_close_to_tell": 5}, "on_each_pair's_order": {"agree": 0, "disagree": 0, "too_close_to_tell": 10}, "mean_difference": 0.0, "mean_absolute_difference_as_percent_of_the_mean_size": null, "mean_absolute_difference_in_changes_between_members_as_percent_of_their_mean_size": null}, "LAK against r²SCAN": {"on_each_member's_sign": {"agree": 0, "disagree": 0, "too_close_to_tell": 5}, "on_each_pair's_order": {"agree": 0, "disagree": 0, "too_close_to_tell": 10}, "mean_difference": 0.0, "mean_absolute_difference_as_percent_of_the_mean_size": null, "mean_absolute_difference_in_changes_between_members_as_percent_of_their_mean_size": null}, "HSE06 against r²SCAN": {"on_each_member's_sign": {"agree": 0, "disagree": 0, "too_close_to_tell": 3}, "on_each_pair's_order": {"agree": 0, "disagree": 0, "too_close_to_tell": 3}, "mean_difference": 0.0167, "mean_absolute_difference_as_percent_of_the_mean_size": null, "mean_absolute_difference_in_changes_between_members_as_percent_of_their_mean_size": null}}}, {"quantity": "the change in the gap between the host's band edges, at the undoped lattice, in eV", "methods_and_checks": ["Plane-wave PAW calculations in VASP 6.6.1 (our patched build) of ordered supercells with the undoped lattice, on r²SCAN's structures (with rVV10 in a layered host), with no spin–orbit coupling. Our own script unfolds their bands onto the host's. None of these functionals has the carriers' dynamical screening, which narrows a real doped crystal's gap, and only the hybrid has part of their exchange. The gap's narrowing by carriers missed our check: for Si in β-Ga₂O₃ and Zn in GaAs, HSE06 gave only about 12% of that inferred from measurements, and the meta-GGAs about 5%. For 11 isovalent dopants in tetrahedral hosts and In₂O₃, HSE06's change of gap, with the lattice free, always had the measured sign, and a median error of 0.02 eV, or 18% (15 to 34% in the meta-GGAs). It missed our check on the differences between one host's dopants. The array's shape matters. For 147 dopants in two shapes of cell, scaled to one concentration, r²SCAN's change of gap differed by a median of 0.012 eV (28% of it), and for one in ten by over 0.04 eV, or more than its own size. The edges are the host's own, at Γ and at X, and each is the mean of any states that the dopant splits, at one k-point of the cell. Its own states, a split-off one or another valley may lie further into the gap."], "members": [{"member": "0.926% of the C sites (4.5×10²⁰ cm⁻³)", "note": "In r²SCAN, TASK and LAK it has a moment.", "r²SCAN": 0.076, "TASK": 0.071, "LAK": 0.059}, {"member": "1.56% of the C sites (7.6×10²⁰ cm⁻³)", "note": "In r²SCAN, TASK and LAK it has a moment.", "r²SCAN": 0.122, "TASK": 0.115, "LAK": 0.097}, {"member": "3.12% of the C sites (1.5×10²¹ cm⁻³)", "note": "In HSE06, r²SCAN, TASK and LAK it has a moment. In TASK and LAK a band edge isn't well defined.", "HSE06": 0.325, "r²SCAN": 0.323}, {"member": "3.7% of the C sites (1.8×10²¹ cm⁻³)", "note": "In HSE06, r²SCAN, TASK and LAK it has a moment. In HSE06 its own states pin the Fermi level, so its carriers are a rough estimate, which is very sensitive to its bonds and the k-mesh.", "HSE06": 0.246, "r²SCAN": 0.274, "TASK": 0.246, "LAK": 0.202}, {"member": "6.25% of the C sites (3.0×10²¹ cm⁻³)", "note": "In LAK it has a moment. In HSE06, r²SCAN, TASK and LAK a band edge isn't well defined."}], "agreement": {"margin": 0.01, "all methods": {"on_each_member's_sign": {"agree": 4, "disagree": 0}, "on_each_pair's_order": {"agree": 4, "disagree": 0}}, "TASK against r²SCAN": {"on_each_member's_sign": {"agree": 3, "disagree": 0}, "on_each_pair's_order": {"agree": 3, "disagree": 0}, "mean_difference": -0.0133, "mean_absolute_difference_as_percent_of_the_mean_size": 8.5, "mean_absolute_difference_in_changes_between_members_as_percent_of_their_mean_size": 11.6}, "LAK against r²SCAN": {"on_each_member's_sign": {"agree": 3, "disagree": 0}, "on_each_pair's_order": {"agree": 3, "disagree": 0}, "mean_difference": -0.038, "mean_absolute_difference_as_percent_of_the_mean_size": 24.2, "mean_absolute_difference_in_changes_between_members_as_percent_of_their_mean_size": 27.8}, "HSE06 against r²SCAN": {"on_each_member's_sign": {"agree": 2, "disagree": 0}, "on_each_pair's_order": {"agree": 1, "disagree": 0}, "mean_difference": -0.013, "mean_absolute_difference_as_percent_of_the_mean_size": 5.0, "mean_absolute_difference_in_changes_between_members_as_percent_of_their_mean_size": 61.2}}}, {"quantity": "the change in the gap once the lattice is free, in eV", "methods_and_checks": ["Plane-wave PAW calculations in VASP 6.6.1 (our patched build) of ordered supercells with the undoped lattice, on r²SCAN's structures (with rVV10 in a layered host), with no spin–orbit coupling. Our own script unfolds their bands onto the host's. None of these functionals has the carriers' dynamical screening, which narrows a real doped crystal's gap, and only the hybrid has part of their exchange. The gap's narrowing by carriers missed our check: for Si in β-Ga₂O₃ and Zn in GaAs, HSE06 gave only about 12% of that inferred from measurements, and the meta-GGAs about 5%. For 11 isovalent dopants in tetrahedral hosts and In₂O₃, HSE06's change of gap, with the lattice free, always had the measured sign, and a median error of 0.02 eV, or 18% (15 to 34% in the meta-GGAs). It missed our check on the differences between one host's dopants. The array's shape matters. For 147 dopants in two shapes of cell, scaled to one concentration, r²SCAN's change of gap differed by a median of 0.012 eV (28% of it), and for one in ten by over 0.04 eV, or more than its own size. The edges are the host's own, at Γ and at X, and each is the mean of any states that the dopant splits, at one k-point of the cell. Its own states, a split-off one or another valley may lie further into the gap. To that is added the undoped host's change of gap, in r²SCAN, under the strain that would free the doped cell."], "members": [{"member": "0.926% of the C sites (4.5×10²⁰ cm⁻³)", "note": "In r²SCAN, TASK and LAK it has a moment.", "r²SCAN": 0.082, "TASK": 0.078, "LAK": 0.065}, {"member": "1.56% of the C sites (7.6×10²⁰ cm⁻³)", "note": "In r²SCAN, TASK and LAK it has a moment.", "r²SCAN": 0.133, "TASK": 0.126, "LAK": 0.108}, {"member": "3.12% of the C sites (1.5×10²¹ cm⁻³)", "note": "In HSE06, r²SCAN, TASK and LAK it has a moment. In TASK and LAK a band edge isn't well defined.", "HSE06": 0.347, "r²SCAN": 0.345}, {"member": "3.7% of the C sites (1.8×10²¹ cm⁻³)", "note": "In HSE06, r²SCAN, TASK and LAK it has a moment. In HSE06 its own states pin the Fermi level, so its carriers are a rough estimate, which is very sensitive to its bonds and the k-mesh.", "HSE06": 0.272, "r²SCAN": 0.301, "TASK": 0.272, "LAK": 0.228}, {"member": "6.25% of the C sites (3.0×10²¹ cm⁻³)", "note": "In LAK it has a moment. In HSE06, r²SCAN, TASK and LAK a band edge isn't well defined."}], "agreement": {"margin": 0.01, "all methods": {"on_each_member's_sign": {"agree": 4, "disagree": 0}, "on_each_pair's_order": {"agree": 4, "disagree": 0}}, "TASK against r²SCAN": {"on_each_member's_sign": {"agree": 3, "disagree": 0}, "on_each_pair's_order": {"agree": 3, "disagree": 0}, "mean_difference": -0.0133, "mean_absolute_difference_as_percent_of_the_mean_size": 7.8, "mean_absolute_difference_in_changes_between_members_as_percent_of_their_mean_size": 11.4}, "LAK against r²SCAN": {"on_each_member's_sign": {"agree": 3, "disagree": 0}, "on_each_pair's_order": {"agree": 3, "disagree": 0}, "mean_difference": -0.0383, "mean_absolute_difference_as_percent_of_the_mean_size": 22.3, "mean_absolute_difference_in_changes_between_members_as_percent_of_their_mean_size": 25.6}, "HSE06 against r²SCAN": {"on_each_member's_sign": {"agree": 2, "disagree": 0}, "on_each_pair's_order": {"agree": 1, "disagree": 0}, "mean_difference": -0.0135, "mean_absolute_difference_as_percent_of_the_mean_size": 4.8, "mean_absolute_difference_in_changes_between_members_as_percent_of_their_mean_size": 70.5}}}, {"quantity": "the lattice's mean linear strain over the dopants' density, in Å³", "methods_and_checks": ["r²SCAN in VASP 6.6.1 (our patched build): the stress of an ordered supercell, relaxed at the undoped lattice, over the host's stiffness. Against measured lattices, for 17 dopants in Si, Ge, diamond, GaAs, GaSb and two oxides, the median error in the strain over the dopants' density was 0.25 Å³, or 9%, with every sign right, which passed our check. In those oxides, Nb's in SrTiO₃ was 1% too large, and Sn's in In₂O₃ 37% too small. It has no layered host."], "members": [{"member": "0.926% of the C sites (4.5×10²⁰ cm⁻³)", "note": "In r²SCAN, TASK and LAK it has a moment.", "r²SCAN": 7.43}, {"member": "1.56% of the C sites (7.6×10²⁰ cm⁻³)", "note": "In r²SCAN, TASK and LAK it has a moment.", "r²SCAN": 7.52}, {"member": "3.12% of the C sites (1.5×10²¹ cm⁻³)", "note": "In HSE06, r²SCAN, TASK and LAK it has a moment. In TASK and LAK a band edge isn't well defined.", "r²SCAN": 7.49}, {"member": "3.7% of the C sites (1.8×10²¹ cm⁻³)", "note": "In HSE06, r²SCAN, TASK and LAK it has a moment. In HSE06 its own states pin the Fermi level, so its carriers are a rough estimate, which is very sensitive to its bonds and the k-mesh.", "r²SCAN": 7.53}, {"member": "6.25% of the C sites (3.0×10²¹ cm⁻³)", "note": "In LAK it has a moment. In HSE06, r²SCAN, TASK and LAK a band edge isn't well defined.", "r²SCAN": 7.46}]}]}